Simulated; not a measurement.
{"formula": "V4GaGeN2", "space_group": "P-6m2", "property": "electric field gradients and quadrupole couplings", "method": {"name": "r²SCAN", "program": "dft", "known_error": "In our tests on 74 crystals, none a known magnet or with a U, 83 quadrupole couplings lay typically 10% from the measured ones, but small ones can be far off, and in four salts with nearly degenerate d orbitals Fe's Mössbauer splittings were mostly 1.6 to 3 times too large."}, "notes": ["The gradients are for atoms at rest. Vzz is the tensor's principal value of largest size. A coupling is the size of eQVzz/h, for the isotope's tabulated quadrupole moment Q (Stone, IAEA, INDC(NDS)-0833, 2021). A site's number counts its element's sites in the structure's order.", "The gradients are those of the magnetic state, whose order, uneven filling of the orbitals or slight distortion can give a site a gradient or an asymmetry that the structure's symmetry forbids. Where it makes a site's atoms differ, the largest is given. An NQR line leaves out the hyperfine field of that order, which would split it.", "The remaining notes are on the crystal's structure and ground state.", "r²SCAN can give a metal moments that are too large, or that the real one lacks, and can choose the wrong order."], "caution": "Some of these results are doubtful; see the notes after them.", "structure": {"cell": {"a": 2.967, "c": 12.403}, "sites": [["V", "2g", 0, 0, 0.3371], ["V", "2h", "1/3", "2/3", 0.1684], ["Ga", "1a", 0, 0, 0], ["Ge", "1d", "1/3", "2/3", 0.5], ["N", "2i", "2/3", "1/3", 0.2525]], "relaxed_in": "r²SCAN", "starting_structure": "a calculated one from the Open Quantum Materials Database"}, "values": {"sites": {"V1": {"Vzz_1e21_V_per_m2": -1.13, "asymmetry": 0.0, "isotope": "51V", "quadrupole_coupling_size_MHz": 1.41, "highest_NQR_line_MHz": 0.303}, "V2": {"Vzz_1e21_V_per_m2": -0.61, "asymmetry": 0.0, "isotope": "51V", "quadrupole_coupling_size_MHz": 0.766, "highest_NQR_line_MHz": 0.164}, "Ga": {"Vzz_1e21_V_per_m2": -14.2, "asymmetry": 0.0, "Vzz_axis": "along c", "isotope": "69Ga", "quadrupole_coupling_size_MHz": 58.8, "highest_NQR_line_MHz": 29.4}, "Ge": {"Vzz_1e21_V_per_m2": -19.0, "asymmetry": 0.0, "isotope": "73Ge", "quadrupole_coupling_size_MHz": 90.0, "highest_NQR_line_MHz": 15.0}, "N": {"Vzz_1e21_V_per_m2": 0.14, "asymmetry": 0.0, "isotope": "14N", "quadrupole_coupling_size_MHz": 0.067, "highest_NQR_line_MHz": 0.05}}}, "ground_state": {"method": "r²SCAN", "program": "dft", "energy_above_hull_meV_per_atom": 45, "magnetic_order": "ferrimagnetic"}, "notes_on_the_results": {"notes": ["By Löwdin's projections, Ga's p orbital along the axis of Vzz holds 1.07 electrons, and the two across it 0.67 each on average. These counts move charge from anions to cations, so they compare only between sites with like neighbours, and to about 0.03 electron. In our tests such counts followed large changes of a gradient, but not always those of about 10%.", "At V1, V2, Ge and N, a coarser mesh of k-points may change the gradient by up to a quarter, or by 0.04 × 10²¹ V/m² where it is small."]}, "run_times": {"this_property": ["r²SCAN single point with electric field gradients, 2 runs (8 atoms, spin-polarised): 39 s (2,205 k-points) and 80 s (5,103 k-points) on 16 vCPUs (AMD EPYC).", "r²SCAN single point (8 atoms, 1,156 k-points, spin-polarised): 1.9 min on 4 vCPUs (AMD EPYC).", "Together these used 39 vCPU-minutes."]}}